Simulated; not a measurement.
{"series": "A free film of cubic (Fm-3m) ZrO2 with (100) faces, at its crystal's own lattice, bare", "what_changes": "the thickness", "about": "These values are gathered from the members' own records, and the series may have further members that aren't given here. A pair of members is compared in the methods that have both. The methods disagree on it if two put it in opposite orders, each by more than any stated margin, and it's otherwise too close to tell if one is within that margin. Signs are counted likewise. A percentage is null where the mean size is within the margin. Agreement between methods doesn't show that they're right.", "quantities": [{"quantity": "the mean surface energy of its two faces, in J/m²", "methods_and_checks": ["Single points, in VASP unless another code is named, on r²SCAN+rVV10 structures that the learned potential PET-MAD searched, at 0 K with static nuclei. One-shot HSE06 is HSE06's energy and levels on r²SCAN+rVV10's orbitals, without self-consistency. r²SCAN+rVV10's bare surface energies, as means over Wulff shapes, against 17 measured on oxides, nearly all by calorimetry on powders: 28% off on average (our mark is 25%), and 7 are too large in size; the changes between them are 79% off (mark 50%), and 37 of 49 go the right way. This missed our marks. The measurements disagree too: monoclinic ZrO2 has 3.45 J/m² by its heat of solution (Radha et al., 2009), and 1.93 by that of adsorbing water (Drazin and Castro, 2015). r²SCAN+rVV10's shifts of the outer atoms, against 18 from diffraction on TiO2, Al2O3, MgO and ZnO: 64% off on average (our mark is 40%), and 12 are too large in size; 16 of 18 have the right sign. This missed our marks. A search with twice the effort, from another seed, found a lower form, by over 0.02 J/m², in 0 of 40 bare films that keep their phase. The largest gain was 0.00 J/m², or 0% of their mean surface energy. The records give the forms so found, but a film with no such start may have missed as much."], "members": [{"member": "2 layers", "note": "It keeps its phase only while its symmetry is held.", "r²SCAN+rVV10": 3.08, "r²SCAN": 2.839, "PBEsol": 2.749, "LDA": 3.082, "one-shot HSE06": 2.781, "HSE06": 2.778}, {"member": "4 layers", "note": "It has left its phase, as it was cut, and its middle fits the tetragonal (P4₂/nmc) crystal."}, {"member": "5 layers", "note": "It keeps its phase only while its symmetry is held.", "r²SCAN+rVV10": 2.03, "r²SCAN": 1.755, "PBEsol": 1.727, "LDA": 2.069, "one-shot HSE06": 1.682, "HSE06": 1.686}, {"member": "6 layers", "note": "It keeps its phase only while its symmetry is held.", "r²SCAN+rVV10": 2.677, "r²SCAN": 2.409, "PBEsol": 2.242, "LDA": 2.502, "one-shot HSE06": 2.276, "HSE06": 2.275}, {"member": "8 layers", "note": "It keeps its phase only while its symmetry is held.", "r²SCAN+rVV10": 2.687, "r²SCAN": 2.418, "PBEsol": 2.251, "LDA": 2.51, "one-shot HSE06": 2.285, "HSE06": 2.284}], "agreement": {"margin": 0.02, "all methods": {"on_each_member's_sign": {"agree": 4, "disagree": 0}, "on_each_pair's_order": {"agree": 5, "disagree": 0, "too_close_to_tell": 1}}, "r²SCAN against r²SCAN+rVV10": {"on_each_member's_sign": {"agree": 4, "disagree": 0}, "on_each_pair's_order": {"agree": 5, "disagree": 0, "too_close_to_tell": 1}, "mean_difference": -0.263, "mean_absolute_difference_as_percent_of_the_mean_size": 10.1, "mean_absolute_difference_in_changes_between_members_as_percent_of_their_mean_size": 3.3}, "PBEsol against r²SCAN+rVV10": {"on_each_member's_sign": {"agree": 4, "disagree": 0}, "on_each_pair's_order": {"agree": 5, "disagree": 0, "too_close_to_tell": 1}, "mean_difference": -0.376, "mean_absolute_difference_as_percent_of_the_mean_size": 14.4, "mean_absolute_difference_in_changes_between_members_as_percent_of_their_mean_size": 15.9}, "LDA against r²SCAN+rVV10": {"on_each_member's_sign": {"agree": 4, "disagree": 0}, "on_each_pair's_order": {"agree": 5, "disagree": 0, "too_close_to_tell": 1}, "mean_difference": -0.0778, "mean_absolute_difference_as_percent_of_the_mean_size": 3.8, "mean_absolute_difference_in_changes_between_members_as_percent_of_their_mean_size": 26.1}, "one-shot HSE06 against r²SCAN+rVV10": {"on_each_member's_sign": {"agree": 4, "disagree": 0}, "on_each_pair's_order": {"agree": 5, "disagree": 0, "too_close_to_tell": 1}, "mean_difference": -0.362, "mean_absolute_difference_as_percent_of_the_mean_size": 13.8, "mean_absolute_difference_in_changes_between_members_as_percent_of_their_mean_size": 11.5}, "HSE06 against r²SCAN+rVV10": {"on_each_member's_sign": {"agree": 4, "disagree": 0}, "on_each_pair's_order": {"agree": 5, "disagree": 0, "too_close_to_tell": 1}, "mean_difference": -0.363, "mean_absolute_difference_as_percent_of_the_mean_size": 13.9, "mean_absolute_difference_in_changes_between_members_as_percent_of_their_mean_size": 11.4}}}, {"quantity": "the film's energy over the compound's usual crystal, in meV per cation", "methods_and_checks": ["Single points, in VASP unless another code is named, on r²SCAN+rVV10 structures that the learned potential PET-MAD searched, at 0 K with static nuclei. One-shot HSE06 is HSE06's energy and levels on r²SCAN+rVV10's orbitals, without self-consistency. r²SCAN+rVV10's bare surface energies, as means over Wulff shapes, against 17 measured on oxides, nearly all by calorimetry on powders: 28% off on average (our mark is 25%), and 7 are too large in size; the changes between them are 79% off (mark 50%), and 37 of 49 go the right way. This missed our marks. The measurements disagree too: monoclinic ZrO2 has 3.45 J/m² by its heat of solution (Radha et al., 2009), and 1.93 by that of adsorbing water (Drazin and Castro, 2015). r²SCAN+rVV10's shifts of the outer atoms, against 18 from diffraction on TiO2, Al2O3, MgO and ZnO: 64% off on average (our mark is 40%), and 12 are too large in size; 16 of 18 have the right sign. This missed our marks. A search with twice the effort, from another seed, found a lower form, by over 0.02 J/m², in 0 of 40 bare films that keep their phase. The largest gain was 0.00 J/m², or 0% of their mean surface energy. The records give the forms so found, but a film with no such start may have missed as much."], "members": [{"member": "2 layers", "note": "It keeps its phase only while its symmetry is held.", "r²SCAN+rVV10": 2618.5, "r²SCAN": 2453.7, "PBEsol": 2356.7, "LDA": 2576.6, "one-shot HSE06": 2414.1, "HSE06": 2407.2}, {"member": "4 layers", "note": "It has left its phase, as it was cut, and its middle fits the tetragonal (P4₂/nmc) crystal.", "r²SCAN+rVV10": 715.7, "r²SCAN": 630.3, "PBEsol": 615.6, "LDA": 714.2, "one-shot HSE06": 602.0, "HSE06": 602.3}, {"member": "5 layers", "note": "It keeps its phase only while its symmetry is held.", "r²SCAN+rVV10": 791.9, "r²SCAN": 732.9, "PBEsol": 699.6, "LDA": 761.5, "one-shot HSE06": 716.1, "HSE06": 713.0}, {"member": "6 layers", "note": "It keeps its phase only while its symmetry is held.", "r²SCAN+rVV10": 856.8, "r²SCAN": 814.3, "PBEsol": 745.1, "LDA": 766.4, "one-shot HSE06": 785.3, "HSE06": 780.6}, {"member": "8 layers", "note": "It keeps its phase only while its symmetry is held.", "r²SCAN+rVV10": 679.1, "r²SCAN": 654.5, "PBEsol": 596.5, "LDA": 600.3, "one-shot HSE06": 634.5, "HSE06": 629.7}], "agreement": {"margin": 3.0, "all methods": {"on_each_member's_sign": {"agree": 5, "disagree": 0}, "on_each_pair's_order": {"agree": 9, "disagree": 1}}, "r²SCAN against r²SCAN+rVV10": {"on_each_member's_sign": {"agree": 5, "disagree": 0}, "on_each_pair's_order": {"agree": 9, "disagree": 1}, "mean_difference": -75.3, "mean_absolute_difference_as_percent_of_the_mean_size": 6.6, "mean_absolute_difference_in_changes_between_members_as_percent_of_their_mean_size": 8.0}, "PBEsol against r²SCAN+rVV10": {"on_each_member's_sign": {"agree": 5, "disagree": 0}, "on_each_pair's_order": {"agree": 10, "disagree": 0}, "mean_difference": -130.0, "mean_absolute_difference_as_percent_of_the_mean_size": 11.5, "mean_absolute_difference_in_changes_between_members_as_percent_of_their_mean_size": 9.4}, "LDA against r²SCAN+rVV10": {"on_each_member's_sign": {"agree": 5, "disagree": 0}, "on_each_pair's_order": {"agree": 10, "disagree": 0}, "mean_difference": -48.6, "mean_absolute_difference_as_percent_of_the_mean_size": 4.3, "mean_absolute_difference_in_changes_between_members_as_percent_of_their_mean_size": 5.6}, "one-shot HSE06 against r²SCAN+rVV10": {"on_each_member's_sign": {"agree": 5, "disagree": 0}, "on_each_pair's_order": {"agree": 9, "disagree": 1}, "mean_difference": -102.0, "mean_absolute_difference_as_percent_of_the_mean_size": 9.0, "mean_absolute_difference_in_changes_between_members_as_percent_of_their_mean_size": 9.0}, "HSE06 against r²SCAN+rVV10": {"on_each_member's_sign": {"agree": 5, "disagree": 0}, "on_each_pair's_order": {"agree": 9, "disagree": 1}, "mean_difference": -106.0, "mean_absolute_difference_as_percent_of_the_mean_size": 9.3, "mean_absolute_difference_in_changes_between_members_as_percent_of_their_mean_size": 9.0}}}, {"quantity": "the film's gap, in eV", "methods_and_checks": ["Single points, in VASP unless another code is named, on r²SCAN+rVV10 structures that the learned potential PET-MAD searched, at 0 K with static nuclei. One-shot HSE06 is HSE06's energy and levels on r²SCAN+rVV10's orbitals, without self-consistency. The crystals' ionisation energies in HSE06, one-shot or self-consistent, against 9 from photoemission on oxides and GaN: 7% off on average (our mark is 10%), and 3 are too large in size; the changes between them are 71% off (mark 50%), and 24 of 27 go the right way. This missed our marks. A search with twice the effort, from another seed, found a lower form, by over 0.02 J/m², in 0 of 40 bare films that keep their phase. The largest gain was 0.00 J/m², or 0% of their mean surface energy. The records give the forms so found, but a film with no such start may have missed as much. One-shot gaps are wider than self-consistent ones by 10% in TiO2, 32% in CeO2, and within 5% of them in our other compounds that had both."], "members": [{"member": "2 layers", "note": "It keeps its phase only while its symmetry is held.", "r²SCAN+rVV10": 1.3, "one-shot HSE06": 2.48, "HSE06": 2.36}, {"member": "4 layers", "note": "It has left its phase, as it was cut, and its middle fits the tetragonal (P4₂/nmc) crystal.", "r²SCAN+rVV10": 3.95, "one-shot HSE06": 5.17, "HSE06": 5.05}, {"member": "5 layers", "note": "It keeps its phase only while its symmetry is held.", "r²SCAN+rVV10": 3.5, "one-shot HSE06": 4.69, "HSE06": 4.62}, {"member": "6 layers", "note": "It keeps its phase only while its symmetry is held.", "r²SCAN+rVV10": 2.72, "one-shot HSE06": 3.89, "HSE06": 3.76}, {"member": "8 layers", "note": "It keeps its phase only while its symmetry is held.", "r²SCAN+rVV10": 2.73, "one-shot HSE06": 3.9, "HSE06": 3.77}], "agreement": {"margin": 0.05, "all methods": {"on_each_member's_sign": {"agree": 5, "disagree": 0}, "on_each_pair's_order": {"agree": 9, "disagree": 0, "too_close_to_tell": 1}}, "one-shot HSE06 against r²SCAN+rVV10": {"on_each_member's_sign": {"agree": 5, "disagree": 0}, "on_each_pair's_order": {"agree": 9, "disagree": 0, "too_close_to_tell": 1}, "mean_difference": 1.19, "mean_absolute_difference_as_percent_of_the_mean_size": 41.8, "mean_absolute_difference_in_changes_between_members_as_percent_of_their_mean_size": 2.0}, "HSE06 against r²SCAN+rVV10": {"on_each_member's_sign": {"agree": 5, "disagree": 0}, "on_each_pair's_order": {"agree": 9, "disagree": 0, "too_close_to_tell": 1}, "mean_difference": 1.07, "mean_absolute_difference_as_percent_of_the_mean_size": 37.7, "mean_absolute_difference_in_changes_between_members_as_percent_of_their_mean_size": 3.6}}}, {"quantity": "the crystal's ionisation energy through the film's faces, as their mean, in eV", "methods_and_checks": ["Single points, in VASP unless another code is named, on r²SCAN+rVV10 structures that the learned potential PET-MAD searched, at 0 K with static nuclei. One-shot HSE06 is HSE06's energy and levels on r²SCAN+rVV10's orbitals, without self-consistency. The crystals' ionisation energies in HSE06, one-shot or self-consistent, against 9 from photoemission on oxides and GaN: 7% off on average (our mark is 10%), and 3 are too large in size; the changes between them are 71% off (mark 50%), and 24 of 27 go the right way. This missed our marks. A search with twice the effort, from another seed, found a lower form, by over 0.02 J/m², in 0 of 40 bare films that keep their phase. The largest gain was 0.00 J/m², or 0% of their mean surface energy. The records give the forms so found, but a film with no such start may have missed as much. One-shot gaps are wider than self-consistent ones by 10% in TiO2, 32% in CeO2, and within 5% of them in our other compounds that had both."], "members": [{"member": "2 layers", "note": "It keeps its phase only while its symmetry is held.", "r²SCAN+rVV10": 8.44, "one-shot HSE06": 9.16, "HSE06": 9.24}, {"member": "4 layers", "note": "It has left its phase, as it was cut, and its middle fits the tetragonal (P4₂/nmc) crystal."}, {"member": "5 layers", "note": "It keeps its phase only while its symmetry is held.", "r²SCAN+rVV10": 7.91, "one-shot HSE06": 8.61, "HSE06": 8.66}, {"member": "6 layers", "note": "It keeps its phase only while its symmetry is held.", "r²SCAN+rVV10": 7.89, "one-shot HSE06": 8.58, "HSE06": 8.64}, {"member": "8 layers", "note": "It keeps its phase only while its symmetry is held.", "r²SCAN+rVV10": 7.91, "one-shot HSE06": 8.61, "HSE06": 8.66}], "agreement": {"margin": 0.05, "all methods": {"on_each_member's_sign": {"agree": 4, "disagree": 0}, "on_each_pair's_order": {"agree": 3, "disagree": 0, "too_close_to_tell": 3}}, "one-shot HSE06 against r²SCAN+rVV10": {"on_each_member's_sign": {"agree": 4, "disagree": 0}, "on_each_pair's_order": {"agree": 3, "disagree": 0, "too_close_to_tell": 3}, "mean_difference": 0.702, "mean_absolute_difference_as_percent_of_the_mean_size": 8.7, "mean_absolute_difference_in_changes_between_members_as_percent_of_their_mean_size": 5.5}, "HSE06 against r²SCAN+rVV10": {"on_each_member's_sign": {"agree": 4, "disagree": 0}, "on_each_pair's_order": {"agree": 3, "disagree": 0, "too_close_to_tell": 3}, "mean_difference": 0.763, "mean_absolute_difference_as_percent_of_the_mean_size": 9.5, "mean_absolute_difference_in_changes_between_members_as_percent_of_their_mean_size": 9.1}}}, {"quantity": "the mean surface stress, in N/m", "methods_and_checks": ["Single points, in VASP unless another code is named, on r²SCAN+rVV10 structures that the learned potential PET-MAD searched, at 0 K with static nuclei. One-shot HSE06 is HSE06's energy and levels on r²SCAN+rVV10's orbitals, without self-consistency. It hasn't been checked against measurements. A search with twice the effort, from another seed, found a lower form, by over 0.02 J/m², in 0 of 40 bare films that keep their phase. The largest gain was 0.00 J/m², or 0% of their mean surface energy. The records give the forms so found, but a film with no such start may have missed as much."], "members": [{"member": "2 layers", "note": "It keeps its phase only while its symmetry is held.", "r²SCAN+rVV10": 4.94}, {"member": "4 layers", "note": "It has left its phase, as it was cut, and its middle fits the tetragonal (P4₂/nmc) crystal."}, {"member": "5 layers", "note": "It keeps its phase only while its symmetry is held.", "r²SCAN+rVV10": 3.3}, {"member": "6 layers", "note": "It keeps its phase only while its symmetry is held.", "r²SCAN+rVV10": -3.97}, {"member": "8 layers", "note": "It keeps its phase only while its symmetry is held.", "r²SCAN+rVV10": -3.8}]}]}